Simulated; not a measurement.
{"formula": "Zr4Co3Rh", "space_group": "R-3m", "property": "electric field gradients and quadrupole couplings", "method": {"name": "r²SCAN", "program": "dft", "known_error": "In our tests on 74 crystals, none a known magnet or with a U, 83 quadrupole couplings lay typically 10% from the measured ones, but small ones can be far off, and in four salts with nearly degenerate d orbitals Fe's Mössbauer splittings were mostly 1.6 to 3 times too large."}, "notes": ["The gradients are for atoms at rest. Vzz is the tensor's principal value of largest size. A coupling is the size of eQVzz/h, for the isotope's tabulated quadrupole moment Q (Stone, IAEA, INDC(NDS)-0833, 2021). A site's number counts its element's sites in the structure's order.", "The gradients are those of the magnetic state, whose order, uneven filling of the orbitals or slight distortion can give a site a gradient or an asymmetry that the structure's symmetry forbids. Where it makes a site's atoms differ, the largest is given. An NQR line leaves out the hyperfine field of that order, which would split it.", "The remaining notes are on the crystal's structure and ground state.", "r²SCAN puts the magnetic metals Cr, Fe and Co too low in energy beside many of their compounds, so one that has been made can seem unstable, most of all where that element is among its competing phases.", "r²SCAN can give a metal moments that are too large, or that the real one lacks, and can choose the wrong order."], "caution": "Some of these results are doubtful; see the notes after them.", "values": {"sites": {"Zr1": {"Vzz_1e21_V_per_m2": 0.68, "asymmetry": 0.0, "isotope": "91Zr", "quadrupole_coupling_size_MHz": 2.88, "highest_NQR_line_MHz": 0.865}, "Zr2": {"Vzz_1e21_V_per_m2": -0.89, "asymmetry": 0.0, "isotope": "91Zr", "quadrupole_coupling_size_MHz": 3.79, "highest_NQR_line_MHz": 1.14}, "Co1": {"Vzz_1e21_V_per_m2": 0.34, "asymmetry": 0.0, "Vzz_axis": "along c (towards a neighbouring Zr)", "isotope": "59Co", "quadrupole_coupling_size_MHz": 3.49, "highest_NQR_line_MHz": 0.747}, "Co2": {"Vzz_1e21_V_per_m2": 0.13, "asymmetry": 0.0, "Vzz_axis": "along c (towards a neighbouring Zr)", "isotope": "59Co", "quadrupole_coupling_size_MHz": 1.28, "highest_NQR_line_MHz": 0.275}, "Rh": {"Vzz_1e21_V_per_m2": -1.28, "asymmetry": 0.0}}}, "structure": {"cell": {"a": 4.568, "c": 22.427}, "sites": [["Zr", "6c", 0, 0, 0.1233], ["Zr", "6c", 0, 0, 0.3731], ["Co", "3a", 0, 0, 0], ["Co", "6c", 0, 0, 0.2506], ["Rh", "3b", 0, 0, 0.5]], "relaxed_in": "r²SCAN", "starting_structure": "a calculated one from the Alexandria database"}, "ground_state": {"method": "r²SCAN", "program": "dft", "energy_above_hull_meV_per_atom": 18, "magnetic_order": "ferromagnetic"}, "notes_on_the_results": {"notes": ["By Löwdin's projections, Co1's d orbitals hold 7.74 electrons, and dxy + dx²−y² − (dxz + dyz)/2 − dz² is +0.01, with z along the axis of Vzz; Co2's d orbitals hold 7.76 electrons, and dxy + dx²−y² − (dxz + dyz)/2 − dz² is 0.00, with z along the axis of Vzz. These counts move charge from anions to cations, so they compare only between sites with like neighbours, and to about 0.03 electron. A positive imbalance makes Vzz more positive, but uneven p orbitals, which aren't counted, often outweigh it.", "At Zr1, Zr2 and Rh, a coarser mesh of k-points may change the gradient by up to a quarter, or by 0.04 × 10²¹ V/m² where it is small."]}, "run_times": {"this_property": ["r²SCAN single point with electric field gradients, 2 runs (8 atoms, spin-polarised): 35 s (1,372 k-points) and 58 s (2,916 k-points) on 16 vCPUs.", "r²SCAN single point (8 atoms, 864 k-points, spin-polarised): 18 s on 16 vCPUs (AMD EPYC).", "Together these used 30 vCPU-minutes."]}}